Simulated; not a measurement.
{"formula": "SrYAl3O7", "space_group": "Cmm2", "property": "surface energy and band edges", "of": {"face": "(0 0 1)", "terminations": ["2 Sr, with 2 O at 1.00 Å beneath it as cut", "2 Y, with 2 O at 0.94 Å beneath it as cut"]}, "method": {"name": "r²SCAN on a slab", "program": "dft"}, "notes": ["The cut breaks 13.2 Sr–O (2.56 to 2.89 Å) and 13.2 Y–O (2.24 to 2.91 Å) bonds per nm², for the two new faces together.", "The slab's two sides differ, so its energy and stress are their means, and any pair of numbers is in the order of the terminations.", "The slab is bare and stoichiometric. A learned potential (PET-OMat) chose its cut.", "The remaining notes are on the crystal's structure and ground state.", "The gap in r²SCAN is typically 20 to 30% too narrow, by our tests."], "caution": "Some of these results are doubtful; see the notes after them.", "values": {"mean_surface_energy_J_per_m2": null, "ionisation_energy_eV": null, "electron_affinity_eV": null}, "structure": {"cell": {"a": 10.906, "b": 11.109, "c": 5.118}, "sites": [["Sr", "4e", 0, 0.1611, 0], ["Y", "4d", 0.3405, 0, 0.0268], ["Al", "4c", 0.25, 0.25, 0.4998], ["Al", "4d", 0.1498, 0, 0.47], ["Al", "4e", 0, 0.3601, 0.5496], ["O", "2a", 0, 0, 0.3583], ["O", "2b", 0, 0.5, 0.7127], ["O", "4d", 0.1628, 0, 0.8054], ["O", "4e", 0, 0.3746, 0.2106], ["O", "8f", 0.1257, 0.2897, 0.6952], ["O", "8f", 0.2203, 0.122, 0.3034]], "relaxed_in": "r²SCAN", "starting_structure": "a calculated one from the Materials Project", "slab": {"atoms": 72, "thickness_A": 15.4, "surface_cell": {"a": 7.78, "b": 7.78, "gamma": 91.1}}}, "ground_state": {"method": "r²SCAN", "program": "dft", "energy_above_hull_meV_per_atom": 18, "magnetic_order": "none"}, "notes_on_the_results": {"notes": ["As cut, the slab has an electric field inside, from a polar cut or from charge that passes between its sides, and it wasn't relaxed. Another termination of this face needn't have one. Such a field tilts a slab's levels, and makes its energy depend on its thickness. So its figures are unreliable, and none is given as a value."], "on_the_method": {"known_error": "None applies, since it gives no value."}}, "run_times": {"this_property": ["The learned potential PET-OMat, first guess at the structure, which DFT may not use (24 atoms): 7 s on 4 vCPUs (AMD EPYC).", "The learned potential PET-OMat, screening and relaxations of candidate slabs, 5 runs (at most 128 atoms): from 2.4 min (1 face) to 15 min (14 faces) on 16 vCPUs, summing to 34 min.", "r²SCAN single point, 14 runs: from 14 s (72 atoms, 8 k-points, cell with vacuum) to 3.9 min (72 atoms, 77 k-points, cell with vacuum) on 16 vCPUs, summing to 19 min.", "r²SCAN single point, 5 runs: from 24 s (24 atoms, 45 k-points) to 75 s (48 atoms, 24 k-points) on 4 vCPUs (Intel Xeon), summing to 3.2 min.", "r²SCAN relaxation in a fixed cell, 3 runs (cell with vacuum): from 52 s (72 atoms, 8 k-points, 9 steps) to 75 s (96 atoms, 6 k-points, 8 steps) on 16 vCPUs (Intel Xeon), summing to 3.1 min.", "r²SCAN single point with band energies (72 atoms, 8 k-points, bands at 18 k-points, cell with vacuum): 77 s on 16 vCPUs (Intel Xeon).", "r²SCAN single point with band energies, 2 runs (24 atoms, bands at 1 k-point): 14 s (16 k-points) and 23 s (36 k-points) on 4 vCPUs (Intel Xeon).", "HSE06 single point with band energies (24 atoms, 16 k-points, bands at 1 k-point): 28 s on 16 vCPUs (AMD EPYC).", "Together these used 16 vCPU-hours.", "These runs were for 5 cuts of its faces together."]}}